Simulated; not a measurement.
{"formula": "Pd3SnTe", "space_group": "Pmmn", "property": "Bader charges", "method": {"name": "r²SCAN+rVV10, with Bader's analysis of the density", "program": "our DFT code", "known_error": "In our tests on over 100 crystals, our DFT code's and VASP's mean charges of an element differed by 0.01 e in the median, and by about 0.3 e at most, in perchlorates, where our DFT code's match a calculation with all the electrons."}, "notes": ["Sites are numbered by element in the order of the structure's list, and are given only where an element's atoms differ by 0.05 e or more.", "A Bader charge is not an oxidation state: in a salt it's usually smaller, and in an alloy it also counts how the atoms share the space.", "Our own script averages the atoms' charges, and gives any maximum of the density on a bond between two like atoms of a non-metal or metalloid to those atoms.", "Electrons between the atoms, as in an electride, count as an atom's unless the density has a maximum there.", "The values leave out spin–orbit coupling."], "structure": {"origin_choice": 2, "cell": {"a": 3.399, "b": 3.56, "c": 15.604}, "sites": [["Pd", "2a", 0.25, 0.25, 0.0476], ["Pd", "2a", 0.25, 0.25, 0.2252], ["Pd", "2a", 0.25, 0.25, 0.6792], ["Sn", "2a", 0.25, 0.25, 0.8673], ["Te", "2a", 0.25, 0.25, 0.3953]], "relaxed_in": "r²SCAN+rVV10", "starting_structure": "a calculated one from the Alexandria database"}, "values": {"mean_charges_e": {"Pd": -0.3, "Sn": 0.72, "Te": 0.18}, "charges_of_unlike_sites_e": {"Pd1": -0.4, "Pd2": -0.32, "Pd3": -0.17}, "mean_basin_volumes_Å3": {"Pd": 17.0, "Sn": 16.8, "Te": 26.6}}, "ground_state": {"method": "r²SCAN+rVV10", "program": "our DFT code", "energy_above_hull_meV_per_atom": 76, "magnetic_order": "none"}, "notes_on_the_results": {"notes": ["The remaining notes are on the crystal's structure and ground state.", "The crystal's relaxation began in space group P2_1/m with 10 atoms in the primitive cell, and ended within 0.03 Å of the higher symmetry of space group Pmmn."]}, "run_times": {"this_property": ["Our DFT code, r²SCAN+rVV10 single point with Bader charges (10 atoms, 448 k-points): 12 s on 16 vCPUs (AMD EPYC)."]}}